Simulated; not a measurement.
{"formula": "Ba2InZrSe5", "space_group": "Cmc2_1", "property": "band gap", "method": {"name": "HSE06, without phonons or spin–orbit coupling", "program": "dft", "known_error": "In our tests HSE06 left no gap in two magnets that are measured to have one of about 1 eV or more."}, "notes": ["The calculation keeps the crystal's symmetry, so it could miss a gap that needs orbitals or charges to order, or atoms to pair.", "The remaining notes are on the crystal's structure and ground state.", "r²SCAN+rVV10 can give a metal moments that are too large, or that the real one lacks, and can choose the wrong order."], "values": {"band_gap_eV": 0.0, "sizes_of_the_largest_moments_within_atomic_spheres_μB": {"Zr": 0.45}}, "structure": {"cell": {"a": 4.243, "b": 18.509, "c": 13.175}, "sites": [["Ba", "4a", 0, 0.1178, 0], ["Ba", "4a", 0, 0.1388, 0.3823], ["In", "4a", 0, 0.4507, 0.2464], ["Zr", "4a", 0, 0.2133, 0.6711], ["Se", "4a", 0, 0.0541, 0.6324], ["Se", "4a", 0, 0.2898, 0.039], ["Se", "4a", 0, 0.3121, 0.3142], ["Se", "4a", 0, 0.3536, 0.6861], ["Se", "4a", 0, 0.4929, 0.9206]], "relaxed_in": "r²SCAN+rVV10", "starting_structure": "a calculated one from the Alexandria database"}, "ground_state": {"method": "r²SCAN+rVV10", "program": "dft", "energy_above_hull_meV_per_atom": 77, "band_gap_eV": 0.0, "magnetic_order": "antiferromagnetic"}, "notes_on_the_results": {"notes": ["The bands touch, cross or nearly do, so any gap is under 0.05 eV.", "The band edges aren't followed once the gap has closed, so how far the bands overlap or have crossed is unknown."]}, "run_times": {"this_property": ["HSE06 single point with band energies (36 atoms, 6 k-points, bands at 8 k-points, spin-polarised): 2.9 min on 32 vCPUs (AMD EPYC)."]}}